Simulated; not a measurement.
{"formula": "RbNbCl6", "space_group": "C2/c", "property": "orbital make-up of the electronic states", "method": {"name": "r²SCAN+rVV10, with Löwdin's projections of the states", "program": "our DFT code", "known_error": "In our tests on 61 crystals, our DFT code and VASP agreed within 0.05 eV on a centre and 1 point on a share nine times in ten, but another choice of orbitals often changes a share by 10 to 60% of itself, and typically moves a centre by 0.1 eV, or by 0.3 for an early metal's d and 0.7 for a metal's p."}, "notes": ["Our DFT code projects the states on free atoms' orbitals, made orthogonal by Löwdin's method, and our own script averages over energy, so counts and shares are approximate.", "A shell's centre is the mean energy of the middle 80% of its filled states, over all its element's atoms, and its marks are the means around their 10% and 90% points. Its count includes its share of the bonds, so a formally empty shell has one too.", "Energies are from the valence-band top, and states are counted down to −17 eV. A shell may have gaps between its marks, so its centre is a mean and needn't be a level. Weight in a distant band can pull a mark far out, and the centre too.", "The shares of the highest filled and the lowest empty state are means over any states that are degenerate with them. Those within 0.3 eV can differ, since a flatter band nearby can outweigh that state.", "The rest of the states lies in shells that aren't named, such as most elements' outer s, or in no orbital, as between the atoms. Most metals' empty p shells aren't projected on, so their neighbours' counts and shares take in part of that weight.", "These states are calculated without spin–orbit coupling, which would split Rb 4p.", "The remaining notes are on the crystal's structure and ground state.", "The gap of a halide in r²SCAN+rVV10 is typically 25 to 35% too narrow, by our tests."], "values": {"filled_shells": {"Rb 4p": {"electrons_per_atom": 6.0, "centre_eV": -8.52, "lower_mark_eV": -8.6, "upper_mark_eV": -8.5}, "Nb 4d": {"electrons_per_atom": 3.4, "centre_eV": null, "lower_mark_eV": null, "upper_mark_eV": -2.1}, "Cl 3p": {"electrons_per_atom": 5.4, "centre_eV": -1.49, "lower_mark_eV": -3.2, "upper_mark_eV": -0.2}}, "shares_within_0.3_eV_of_the_valence_band_top_percent": {"Cl 3p": 99, "the rest": 1}, "shares_within_0.3_eV_of_the_conduction_band_bottom_percent": {"Nb 4d": 68, "Cl 3p": 27, "the rest": 5}, "shares_of_the_highest_filled_state_percent": {"Cl 3p": 99, "Nb 4d": 1}, "shares_of_the_lowest_empty_state_percent": {"Nb 4d": 70, "Cl 3p": 21, "the rest": 9}}, "structure": {"cell": {"a": 11.845, "b": 6.134, "c": 11.961, "beta": 101.54}, "sites": [["Rb", "4e", 0, 0.0978, 0.25], ["Nb", "4c", 0.25, 0.25, 0], ["Cl", "8f", 0.0775, 0.4018, 0.8945], ["Cl", "8f", 0.1464, 0.0632, 0.535], ["Cl", "8f", 0.2141, 0.4133, 0.1686]], "relaxed_in": "r²SCAN+rVV10", "starting_structure": "a calculated one from the Materials Project"}, "ground_state": {"method": "r²SCAN+rVV10", "program": "our DFT code", "energy_above_hull_meV_per_atom": 0, "magnetic_order": "none"}, "notes_on_the_results": {"notes": ["Part of Nb 4d lies far down, among the s bands, which pull its lower mark down to −11.1 eV, and can pull its centre too, which comes out at −3.47 eV, so neither is given as a value.", "The highest energy at which Rb 4p holds most of the states is −8.47 eV, and the next band begins 4.80 eV above that."]}, "run_times": {"this_property": ["Our DFT code, r²SCAN+rVV10 single point with density of states (16 atoms, 75 k-points, 500-point k-mesh for the density of states): 39 s on 16 vCPUs (AMD EPYC)."]}}